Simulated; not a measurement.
{"formula": "La2ZnCrO6", "space_group": "P-1", "property": "orbital make-up of the electronic states", "method": {"name": "r²SCAN+U (U = 1 eV on Cr), with Löwdin's projections of the states", "program": "our DFT code", "known_error": "In our tests on eleven compounds of Cr to Ni, VASP's U, which acts on other orbitals than our DFT code's, gave the d states 1 to 9 points more of the valence edge, in one made the lowest empty state another band's, and moved the d states' centre up by up to 0.4 eV and the anion's p down by up to 0.6 in the five where those were compared, while another choice of orbitals often changes a share by 10 to 60% of itself."}, "notes": ["Our DFT code projects the states on free atoms' orbitals, made orthogonal by Löwdin's method, and our own script averages over energy, so counts and shares are approximate.", "A shell's centre is the mean energy of the middle 80% of its filled states, over all its element's atoms, and its marks are the means around their 10% and 90% points. Its count includes its share of the bonds, so a formally empty shell has one too.", "What a shell has below the lowest energy that is counted, as in the 2s bands of N, O and F, is left out, so its count can be short.", "In our tests against measurement (in arXiv:1505.05245 and arXiv:2007.11150), r²SCAN put the d states of Zn and Cd 1.6 to 3.2 eV too high.", "Energies are from the valence-band top, and states are counted down to −12 eV, or −17 for Zn 3d. A shell may have gaps between its marks, so its centre is a mean and needn't be a level. Weight in a distant band can pull a mark far out, and the centre too.", "The U lowers the filled states of the shell that it acts on and raises the empty ones, so these figures depend on its size.", "The shares of the highest filled and the lowest empty state are means over any states that are degenerate with them. Those within 0.3 eV can differ, since a flatter band nearby can outweigh that state.", "The rest of the states lies in shells that aren't named, such as most elements' outer s, or in no orbital, as between the atoms. Most metals' empty p shells aren't projected on, so their neighbours' counts and shares take in part of that weight.", "The d shell of La is wide enough to take in part of the neighbours' states, so its weight in the filled states can be too high.", "The f shell of La is empty in the free atom, so its count is mixed in from other states, and its weight in the filled states depends much on the projection.", "The remaining notes are on the crystal's structure and ground state.", "r²SCAN+U can choose the wrong magnetic order, or give one to a crystal that really has none.", "With a U, an order of the d orbitals can distort a crystal far more than it really does."], "caution": "The crystal's structure or ground state is in some doubt; see the notes after the results.", "values": {"filled_shells": {"La 5d": {"electrons_per_atom": 1.1, "centre_eV": -3.09, "lower_mark_eV": -5.2, "upper_mark_eV": -1.1}, "La 4f": {"electrons_per_atom": 0.2, "centre_eV": -2.17, "lower_mark_eV": -4.4, "upper_mark_eV": -0.9}, "Zn 3d": {"electrons_per_atom": 9.9, "centre_eV": -4.73, "lower_mark_eV": -5.6, "upper_mark_eV": -2.1}, "Cr 3d": {"electrons_per_atom": 3.9, "centre_eV": -2.92, "lower_mark_eV": -5.1, "upper_mark_eV": -0.1}, "O 2p": {"electrons_per_atom": 4.9, "centre_eV": -2.61, "lower_mark_eV": -5.1, "upper_mark_eV": -0.8}}, "shares_within_0.3_eV_of_the_valence_band_top_percent": {"Cr 3d": 46, "O 2p": 44, "La 5d": 4, "Zn 3d": 1, "La 4f": 1, "the rest": 4}, "shares_within_0.3_eV_of_the_conduction_band_bottom_percent": {"Cr 3d": 67, "O 2p": 25, "La 5d": 4, "La 4f": 1, "the rest": 3}, "shares_of_the_highest_filled_state_percent": {"O 2p": 48, "Cr 3d": 43, "La 5d": 4, "Zn 3d": 1, "La 4f": 1, "the rest": 3}, "shares_of_the_lowest_empty_state_percent": {"Cr 3d": 70, "O 2p": 19, "La 5d": 6, "Zn 3d": 1, "La 4f": 1, "the rest": 4}}, "structure": {"cell": {"a": 5.457, "b": 5.508, "c": 5.512, "alpha": 60.28, "beta": 60.83, "gamma": 89.87}, "sites": [["La", "2i", 0.2424, 0.7419, 0.5067], ["Zn", "1a", 0, 0, 0], ["Cr", "1e", 0.5, 0.5, 0], ["O", "2i", 0.2102, 0.3031, 0.0087], ["O", "2i", 0.2218, 0.306, 0.4876], ["O", "2i", 0.3421, 0.817, 0.9246]], "relaxed_in": "r²SCAN+U (U = 1 eV on Cr)", "starting_structure": "a calculated one from the Alexandria database"}, "ground_state": {"method": "r²SCAN+U", "program": "our DFT code", "energy_above_hull_meV_per_atom": 21, "magnetic_order": "antiferromagnetic", "kind_of_order_is_decided_in_this_method": false}, "notes_on_the_results": {"notes": ["The remaining notes are on the crystal's structure and ground state.", "The crystal's relaxation began in space group R-3 with 10 atoms in the primitive cell, and didn't keep that symmetry.", "The magnetic order is undecided, since the lowest states are too close to rank with confidence.", "The gap depends on the order: in r²SCAN+U and on the same k-points, another state, with a net moment of 2.0 μB per formula unit, has a gap that is 0.21 eV narrower.", "The electrons with a U may settle in several states, and this is the lowest that a search found in this cell.", "In our tests on oxides of tetravalent or pentavalent Cr, so narrow a gap in r²SCAN with a U was typically a quarter of HSE06's. So it may be several times too narrow, though the only one that we could set against measurement was too wide."]}, "run_times": {"this_property": ["Our DFT code, r²SCAN+U single point with density of states (20 atoms, 168 k-points, 1,008-point k-mesh for the density of states, spin-polarised): 3.7 min on 16 vCPUs (AMD EPYC)."]}}